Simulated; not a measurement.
{"formula": "Sr2GeO4", "space_group": "P2_1/c", "property": "barrier to an ion's migration", "of": {"ion": "Sr", "charge": 2, "mechanism": "vacancy", "path": "the easiest"}, "method": {"name": "HSE06 in a supercell, on paths from nudged elastic bands in the learned potential PET-MAD", "program": "The DFT code, with UPET 0.3.1 and ASE 3.30 for the paths", "known_error": "In our tests on 21 barriers of charged defects in insulators, nearly all of them vacancies, HSE06 missed the measured one by 0.16 eV on average and was too low in 17, where r²SCAN missed by 0.13 eV."}, "notes": ["The barrier is the least energy, above the lowest form of one isolated vacancy, at which the hops that were found join into an endless path. The energy to make the vacancy, its binding to other defects, and zero-point motion are left out.", "The supercell has 56 atoms and repeats every 9.3 Å, with the crystal's lattice held. The vacancy is made by removing Sr²⁺, against a uniform background charge, so no polaron goes with it. The lattice is r²SCAN's, and HSE06's own could give another barrier. The potential has no notion of charge, so its own energies may be those of another charge.", "The potential's own figures and the size corrections come from structures that the learned potential PET-MAD relaxed and DFT didn't. The potential was trained on r²SCAN, and has no notion of charge.", "Each energy has its own size correction, for the strain between the defect and its periodic copies, which the potential finds in a cell of 224 atoms. By a sum over point charges, the charge's interaction with its copies makes the barrier too high by about 1.2 eV divided by the static permittivity, which wasn't calculated.", "HSE06 samples the supercell's whole zone with one special k-point.", "The limiting hop is that of DFT's path, and needn't be the one that sets the potential's own barrier.", "An element's sites are numbered in the order in which the structure lists them.", "The search follows a limited number of forms and hops, and can miss a lower path.", "Fixed settings of the search for hops, unless a run says otherwise: BFGS relaxes the defect's forms to 0.015 eV/Å or for 150 steps, whichever comes first. Each hop is first relaxed halfway along, in up to 5 of the roomiest ways past the atoms in between. Only hops that may bear on a barrier, and a few more, get a band, by one of those ways. Another way gets one only if its middle lies below that band's top, so a lower way can be missed. A band starts with 5 to 9 images between its ends, and has springs of 1 eV/Å² and the improved tangent. FIRE moves it to 0.3 eV/Å or for 25 steps, and then, with its top image climbing and looser limits for the others, to 0.04 eV/Å or for 80 steps. A band that passes a resting place is split there. A top image that hasn't settled is then moved on its own, by BFGS. A hop is given up if its ends relax to other places, if over 0.12 eV/Å is left on its top image, or if an atom jumps over 2.2 Å between images. In a larger cell BFGS relaxes each form and saddle to 0.01 eV/Å or for 110 steps, with a saddle kept from moving along its band. Any band still running 120 minutes into the search is stopped, and so is any relaxation at 180 minutes.", "Fixed settings of DFT's correction of a hop: it takes up to 10 quasi-Newton steps, which start from the potential's force constants and move no atom over 0.2 Å. They end once the next is predicted to change the energy by under 0.02 eV, or 0.06 after the last that is allowed, and that change is added. A saddle whose first forces reach 0.15 eV/Å (rms) is also tested by a step off it, if any step is left. HSE06 takes its own such steps after the semilocal functional's, from that one's geometry and force constants wherever it has settled the cell.", "The remaining notes are on the crystal's structure and ground state.", "The gap in r²SCAN is typically 20 to 30% too narrow, by our tests."], "structure": {"cell": {"a": 5.843, "b": 7.218, "c": 11.095, "beta": 116.92}, "sites": [["Sr", "4e", 0.0193, 0.0028, 0.3002], ["Sr", "4e", 0.2994, 0.6535, 0.571], ["Ge", "4e", 0.347, 0.217, 0.5821], ["O", "4e", 0.1437, 0.1693, 0.1379], ["O", "4e", 0.2653, 0.1709, 0.9253], ["O", "4e", 0.2754, 0.5176, 0.061], ["O", "4e", 0.3268, 0.7472, 0.3081]], "relaxed_in": "r²SCAN", "starting_structure": "a calculated one from the Materials Project"}, "values": {"barrier_eV": 1.65, "path_crosses_the_crystal": "along a", "hops_calculated_in_DFT": [{"between": "Sr2 and Sr1", "length_Å": 3.69, "saddle_above_the_lowest_form_eV": 1.35}, {"between": "Sr2 and Sr1", "length_Å": 4.35, "saddle_above_the_lowest_form_eV": 1.63}, {"between": "Sr2 and Sr1", "length_Å": 3.75, "saddle_above_the_lowest_form_eV": 1.65}, {"between": "Sr2 and Sr1", "length_Å": 3.77, "saddle_above_the_lowest_form_eV": 1.65}, {"between": "Sr2 and Sr1", "length_Å": 3.97, "saddle_above_the_lowest_form_eV": 1.67}, {"between": "Sr2 and Sr2", "length_Å": 3.83, "saddle_above_the_lowest_form_eV": 1.86}], "neighbours_of_the_moving_ion": {"at_the_limiting_saddle": "4 O at 2.26 to 2.51 Å and 1 Ge at 2.83 Å", "nearest_other_atom_there": "O at 2.92 Å", "nearest_O_there_had_they_not_moved": "1.89 to 2.63 Å", "nearest_O_when_it_is_on_its_lattice_site": "8 at 2.53 to 2.79 Å"}, "size_correction_in_the_barrier_eV": 0.0, "by_the_learned_potential_alone": {"barrier_eV": 1.72, "energies_along_the_limiting_hop_without_size_correction_eV": [0.0, 0.28, 0.87, 1.47, 1.69, 1.49, 1.19, 0.87, 0.68], "limiting_hop_bows_by_Å": 0.3}}, "ground_state": {"method": "r²SCAN", "program": "dft", "energy_above_hull_meV_per_atom": 0, "magnetic_order": "none"}, "notes_on_the_results": {"notes": ["As the potential relaxes it, without DFT, the vacancy is lowest at Sr2. It is 0.72 eV higher at Sr1.", "For comparison, r²SCAN by the DFT code puts the limiting saddle 1.80 eV above the same form of the vacancy, with the same correction for the cell's size, where HSE06 has 1.65.", "On the vacancy as r²SCAN had relaxed it, HSE06 found forces of 0.12 eV/Å (rms), and took 1 step, which moved atoms by up to 0.04 Å. On the saddle as r²SCAN had relaxed it, HSE06 found forces of 0.12 eV/Å (rms), and took 1 step, which moved atoms by up to 0.05 Å.", "Of 15 candidate hops, the potential has a finished band for 7. With no correction for the cell's size, it has the limiting hop's top at 1.69 eV. The lowest hop that this calculation left to the potential is one from Sr2 to Sr1, of 3.83 Å, with its top at 2.33 eV. Those with no finished band include one from Sr2 to Sr2, of 4.03 Å, whose roughly relaxed middle lies at 2.69 eV.", "HSE06's barrier was sought only for the easiest path. In the semilocal functional, the easiest path takes 1.76 eV, and joining hops into one network in all three directions takes 1.80 eV, by a calculation that rests partly on structures which only the potential relaxed.", "In the supercell the potential has 1.84 eV for the saddle that limits its own easiest path, and on the same structures, with no atom moved, a second potential, PET-OMat, has 1.78 eV."]}, "run_times": {"this_property": ["HSE06 single point, 16 runs: from 22 s to 36 s (both of those: 55 atoms, 1 k-point, charged cell) on 16 vCPUs (AMD EPYC), summing to 7.3 min.", "r²SCAN single point, 24 runs: from 9 s (28 atoms, 12 k-points) to 20 s (55 atoms, 1 k-point, charged cell) on 4 vCPUs (AMD EPYC), summing to 6.3 min.", "The learned potential PET-MAD, relaxations and nudged elastic bands for a vacancy's hops, then single points of the smaller cell in PET-OMat (55 atoms, at least 7 paths, minima and saddles relaxed again with 223 atoms): 3.3 min on 16 vCPUs (Intel Xeon).", "The learned potential PET-MAD, finite-difference Hessian to precondition DFT's steps, 7 runs (55 atoms): 34 to 50 s each on 4 vCPUs, summing to 4.8 min.", "Together these used 3.6 vCPU-hours."]}}